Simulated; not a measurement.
{"formula": "Co2FeGe", "space_group": "Fm-3m", "property": "magnetic moments under pressure", "method": {"name": "r²SCAN, from cells of slightly less and more volume with the shape and atoms relaxed, at 0 K", "program": "dft", "known_error": "In our tests of r²SCAN on three strongly magnetic metals, the net moment's fall with pressure was within 12% of the measured one in two of them, but three times too small in YFe₂, and in 29 crystals whose d ln m/d ln V was 1 or more, another meta-GGA found no magnetic order in half, and typically differed by a factor of two in the rest."}, "notes": ["The remaining notes are on the crystal's structure and ground state.", "r²SCAN can give a metal moments that are too large, or that the real one lacks, and can choose the wrong order."], "values": {"log_moment_slope_with_log_volume": 0.23, "hydrostatic_bulk_modulus_GPa": 210}, "structure": {"cell": {"a": 5.703}, "sites": [["Co", "8c", 0.25, 0.25, 0.25], ["Fe", "4a", 0, 0, 0], ["Ge", "4b", 0.5, 0.5, 0.5]], "relaxed_in": "r²SCAN", "starting_structure": "a calculated one from the Materials Project"}, "ground_state": {"method": "r²SCAN", "program": "dft", "energy_above_hull_meV_per_atom": 0, "magnetic_order": "ferromagnetic"}, "notes_on_the_results": {"notes": ["With 2% less and more volume (steps of 0.02 in ln V), and the shape and atoms relaxed, in the same magnetic order, the pressure changes by +4.41 and −4.01 GPa, which is a bulk modulus of 210 GPa.", "The integral of the spin density's size, which is 1.64 μB per atom, changes by −0.46% when squeezed and by +0.47% when stretched, so d ln m/d ln V is 0.23. The net moment doesn't change."]}, "run_times": {"this_property": ["r²SCAN relaxation in a fixed cell, 3 runs (4 atoms, 17×17×17 k-mesh, spin-polarised, 1 step): 12 to 16 s each on 16 vCPUs, summing to 44 s."]}}